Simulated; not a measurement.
{"formula": "SnO", "space_group": "P4/nmm", "property": "point defect", "of": {"defect": "interstitial Li"}, "method": {"name": "r²SCAN+rVV10 supercell at one k-point, searched from several starting structures in PBEsol, corrected for its size, and set against HSE06's band edges, with the energies of the states that are stable or nearly so from a larger supercell of 100 atoms", "program": "VASP 6.6.1, with our DFT code for the band edges and the permittivity, and pydefect 0.10.1 for the correction", "known_error": "This sort of defect wasn't checked systematically, but donors' levels deeper than 0.1 eV were 0.4 eV from measured ones on average, and anion vacancies' 0.6 eV; formation energies were 0.5 eV off for Schottky and Frenkel pairs, nearly all in halides, and a like calculation of neutral oxygen vacancies was 0.8 eV off; those tests had no larger supercell and no host whose gap r²SCAN closes."}, "notes": ["O₂ is taken as no richer than at 1000 K and 1 bar, and all else is at 0 K.", "The values leave out spin–orbit coupling."], "caution": "Some of these results are doubtful; see the notes after them.", "structure": {"origin_choice": 2, "cell": {"a": 3.794, "c": 4.767}, "sites": [["Sn", "2c", 0.25, 0.25, 0.2403], ["O", "2a", 0.75, 0.25, 0]], "relaxed_in": "r²SCAN+rVV10", "starting_structure": "a measured one from the Crystallography Open Database"}, "values": {"host_band_gap_eV": 0.27, "stable_charges": [1, 0], "transition_levels": [{"charges": "+1/0", "above_valence_band_eV": 0.26, "below_conduction_band_eV": 0.01, "kind": "shallow donor"}], "formation_energy_with_fermi_level_at_valence_band_top_eV": {"+1": 1.84, "0": 2.1}, "formation_energy_with_fermi_level_in_mid_gap_eV": 1.98, "growth_for_these_energies": {"favours_the_defect": "most", "chemical_potentials_from_elements_at_0_K_eV": {"Li": -1.95}, "in_equilibrium_with": ["the phases into which the crystal would decompose, in its place", "elemental Sn", "solid Li₂SnO₃"]}}, "ground_state": {"method": "r²SCAN+rVV10", "program": "our DFT code", "energy_above_hull_meV_per_atom": 39, "magnetic_order": "none"}, "notes_on_the_results": {"notes": ["Charges from +1 to −1 were calculated, in a supercell of 48 atoms whose images lie 9.7 Å apart. There, at one mean-value k-point, away from Γ, VASP relaxed five defect structures with PBEsol, and then, with r²SCAN+rVV10, the best at each charge that the defect held. A relaxation stops, often at its first step in the second functional, once it is predicted to gain under 4 meV more in the first or 8 meV in the second, and that gain is counted. One that runs out of steps may have up to 50 meV left. The size correction (after Kumagai and Oba) uses a static permittivity of 12 to 22 by axis, from our DFT code's perturbation theory with r²SCAN. That functional gives this crystal next to no gap, so the permittivity is a rough one, from a coarse k-mesh that avoids the points of high symmetry.", "Aligned by the mean electrostatic potential, HSE06's valence-band top lies 0.16 eV below r²SCAN+rVV10's, and its conduction-band bottom 0.09 eV above r²SCAN+rVV10's, whose gap is 0.02 eV with the supercell's settings. Since its bands meet or nearly do, r²SCAN+rVV10's edges needn't be the same states as HSE06's, so whatever rests on them is rough. Unless it is said below, a deep level stays put while those edges move, so its depth changes by that edge's shift.", "With r²SCAN+rVV10, VASP also relaxed the states that are stable or nearly so in a larger supercell, of 100 atoms whose images lie 12.3 Å apart, and corrected them likewise. That changed their energies by −0.02 eV at +1. The results include those changes, while the structures and any other state's energy are the first cell's. Counting from the valence-band top, the first cell alone gave (+1/0) shallow, about 0.011 eV from the conduction-band bottom by a hydrogen-like model.", "The level (+1/0) is shallow: no deeper state of its electron was found by a search that began in PBEsol, and a hydrogen-like model with a calculated band mass of 0.28 free-electron masses binds it by roughly 0.011 eV.", "At a charge of +1, it has 4 O at 2.15 Å and 1 Sn at 2.47 Å.", "These energies put the crystal 39 meV per atom above its competing phases of other formulas, so it is taken as level with them, which narrows the chemical potentials' range or fixes them. From its element at 0 K, whatever else that would form, it costs 1.95 eV less.", "With so narrow a gap in r²SCAN the bands are far from parabolic, so the band mass is rough, and so is a shallow level's depth. Only the nearest neighbours are listed, so longer bonds may be left out.", "The remaining notes are on the crystal's structure and ground state.", "Only estimates put some other structures of this formula higher, so one may still be lower. They rest partly on a stored DFT result in our DFT code's r²SCAN+rVV10, and partly on structures that a learned potential relaxed, and DFT didn't.", "The ground state's bands, in r²SCAN+rVV10, touch or overlap only slightly, and that functional can close a real gap."]}, "run_times": {"this_property": ["Our DFT code, r²SCAN single point, 2 runs (4 atoms): 3 s (150 k-points) and 3 s (588 k-points) on 4 vCPUs (AMD EPYC).", "Our DFT code, r²SCAN single point with band energies, 3 runs (4 atoms): from 3 s (320 k-points, bands at 12 k-points) to 4 s (320 k-points, bands at 175 k-points) on 4 vCPUs (AMD EPYC), summing to 10 s.", "Our DFT code, r²SCAN single point with band energies (4 atoms, 320 k-points, bands at 899 k-points): 4 s on 16 vCPUs (AMD EPYC).", "Our DFT code, HSE06 single point with band energies (4 atoms, 216 k-points, bands at 1 k-point): 10 s on 16 vCPUs (AMD EPYC).", "Our DFT code, r²SCAN DFPT permittivity and Born charges with their ground state (4 atoms, 108 k-points): 29 s on 4 vCPUs (AMD EPYC).", "Our DFT code, r²SCAN DFPT Γ-point phonons with their ground state (4 atoms, 108 k-points): 23 s on 4 vCPUs (AMD EPYC).", "pydefect, finite-size charge corrections, 6 runs: 2 s each on 4 vCPUs (AMD EPYC), summing to 12 s.", "Its runs, timed or not, include those on the perfect crystal, and any on an element, but not those behind its hull of competing phases."]}}